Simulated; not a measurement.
{"formula": "SrB2O4", "space_group": "Cc", "property": "effective masses", "method": {"name": "r²SCAN without spin–orbit coupling or phonons, as the bare bands' conductivity masses, averaged over each edge's carriers at 300 K", "program": "The DFT code and BoltzTraP2 26.3.1", "known_error": "We have no test on bands as narrow as its holes', whose masses depend strongly on the functional, and whose real carriers often hop as small polarons, while in our tests the electrons' masses of 12 semiconductors were 8% off HSE06's."}, "notes": ["A carrier's mass is the harmonic mean over directions.", "The distance to the next band is the least at one k-point, among the states within 0.1 eV of the edge.", "Coordinates of k are in the reciprocal axes of the conventional cell.", "The remaining notes are on the crystal's structure and ground state.", "The gap in r²SCAN is typically 20 to 30% too narrow, by our tests."], "structure": {"cell": {"a": 5.372, "b": 12.472, "c": 4.822, "beta": 106.81}, "sites": [["Sr", "4a", 0, 0.1521, 0], ["B", "4a", 0.0806, 0.4811, 0.9068], ["B", "4a", 0.3151, 0.1308, 0.6001], ["O", "4a", 0.1295, 0.2056, 0.5457], ["O", "4a", 0.2357, 0.4894, 0.7045], ["O", "4a", 0.3497, 0.0553, 0.8164], ["O", "4a", 0.4764, 0.1278, 0.4192]], "relaxed_in": "r²SCAN", "starting_structure": "a calculated one from the Open Quantum Materials Database"}, "values": {"electron_mass_mₑ": 0.56, "electron_masses_by_direction_mₑ": {"along [101]": 0.44, "along b": 0.58, "at 7° from [10−1]": 0.72}, "electron_density_of_states_mass_mₑ": 0.56, "effective_density_of_conduction_states_at_300_K_per_cm3": 1e+19, "conduction_bottom_at": "Γ", "distance_to_the_next_conduction_band_eV": 0.59, "hole_mass_mₑ": 8.0, "hole_masses_by_direction_mₑ": {"at 3° from c": 3.5, "at 3° from the normal to the bc plane": 17, "along b": 31}, "hole_density_of_states_mass_mₑ": 12, "effective_density_of_valence_states_at_300_K_per_cm3": 1.1e+21, "valence_top_at": "zone-boundary point k = (0, 1, 0)", "distance_to_the_next_valence_band_eV": 0.14}, "ground_state": {"method": "r²SCAN", "program": "dft", "energy_above_hull_meV_per_atom": 49, "magnetic_order": "none"}, "notes_on_the_results": {"notes": ["The remaining notes are on the crystal's structure and ground state.", "The crystal lies 49 meV per atom above another structure of this formula, one built by analogy with a form of SrB₂S₄, in space group P2_1/c.", "Another structure of this formula, a measured one (COD 2004652) in space group Pbcn, lies 41 meV per atom below the crystal."]}, "run_times": {"this_property": ["r²SCAN single point with band energies, 5 runs (14 atoms, 60 k-points): from 8 s (bands at 146 k-points) to 25 s (bands at 320 k-points) on 16 vCPUs, summing to 73 s.", "r²SCAN single point with band energies (14 atoms, 60 k-points, bands at 1 k-point): 7 s on 4 vCPUs (AMD EPYC).", "BoltzTraP2, band interpolation and Boltzmann transport (14 atoms, 5 bands, 513 irreducible k-points): 10 s on 4 vCPUs (AMD EPYC).", "Together these used 21 vCPU-minutes."]}}